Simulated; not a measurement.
{"formula": "B2O3", "space_group": "P3_121", "property": "Raman spectrum", "method": {"name": "harmonic modes at Γ, from force constants, Born charges and Raman tensors by perturbation theory in r²SCAN, with Placzek's formula for a powder's areas at 532 nm and 300 K, off resonance", "program": "The DFT code, with our own scripts for the modes, their symmetries and their areas", "known_error": "In our tests on 40 insulators, half of 110 measured Raman lines were met within 1.4%, and nine in ten within 7%; the line of largest area was the one that is measured strongest in 8 of 10 crystals (whose spectra we took from memory), and no efficiency was set against a measured one."}, "notes": ["Strongest means of largest area. Widths aren't calculated, and a narrow line may stand taller.", "Only a few kinds of bond are examined in naming a mode's motion, so it may also stretch others.", "The remaining notes are on the crystal's structure and ground state.", "The gap in r²SCAN is typically 20 to 30% too narrow, by our tests."], "caution": "Some of these results are doubtful; see the notes after them.", "values": {"lines_allowed_by_symmetry": 21, "strongest_line_cm-1": 217, "strongest_line_percent_of_area": 19, "strongest_line_efficiency_1e-9_per_cm_per_sr": 18, "total_efficiency_1e-9_per_cm_per_sr": 96, "lines": [{"frequency_cm-1": 125, "symmetry": "E", "area_percent_of_strongest": 40, "kinetic_energy_and_motion": "O 71%, B 29%"}, {"frequency_cm-1": 190, "symmetry": "A1", "area_percent_of_strongest": 29, "kinetic_energy_and_motion": "O 97%"}, {"frequency_cm-1": 217, "symmetry": "E", "area_percent_of_strongest": 100, "kinetic_energy_and_motion": "O 85%"}, {"frequency_cm-1": 264, "symmetry": "E", "area_percent_of_strongest": 4, "kinetic_energy_and_motion": "O 96%"}, {"frequency_cm-1": 306, "symmetry": "E", "area_percent_of_strongest": 19, "kinetic_energy_and_motion": "O 89%"}, {"frequency_cm-1": 312, "symmetry": "A1", "area_percent_of_strongest": 84, "kinetic_energy_and_motion": "O 74%, B 26%"}, {"frequency_cm-1": 330, "symmetry": "A1", "area_percent_of_strongest": 78, "kinetic_energy_and_motion": "O 78%, B 22%"}, {"frequency_cm-1": 543, "symmetry": "E", "area_percent_of_strongest": 5, "kinetic_energy_and_motion": "O 61%, B 39%"}, {"frequency_cm-1": 616, "symmetry": "E", "area_percent_of_strongest": 17, "kinetic_energy_and_motion": "B 69%, O 31%"}, {"frequency_cm-1": 617, "symmetry": "A1", "area_percent_of_strongest": 5, "kinetic_energy_and_motion": "B 83%, O 17%"}, {"frequency_cm-1": 642, "symmetry": "E", "area_percent_of_strongest": 4, "kinetic_energy_and_motion": "B 64%, O 36%"}, {"frequency_cm-1": 697, "symmetry": "E", "area_percent_of_strongest": 5, "kinetic_energy_and_motion": "O 80%, B 20%"}, {"frequency_cm-1": 722, "symmetry": "A1", "area_percent_of_strongest": 98, "kinetic_energy_and_motion": "O 81%, B 19%"}, {"frequency_cm-1": 732, "symmetry": "E", "area_percent_of_strongest": 3, "kinetic_energy_and_motion": "O 76%, B 24%"}, {"frequency_cm-1": 1015, "symmetry": "E", "area_percent_of_strongest": 4, "kinetic_energy_and_motion": "O 73%, B 27%"}, {"frequency_cm-1": 1262, "symmetry": "E", "area_percent_of_strongest": 8, "kinetic_energy_and_motion": "B 55%, O 45%; stretches B–O"}, {"frequency_cm-1": 1270, "symmetry": "A1", "area_percent_of_strongest": 9, "kinetic_energy_and_motion": "B 56%, O 44%; stretches B–O"}, {"frequency_cm-1": 1286, "symmetry": "A1", "area_percent_of_strongest": "<1", "kinetic_energy_and_motion": "B 91%; stretches B–O"}, {"frequency_cm-1": 1300, "symmetry": "E", "area_percent_of_strongest": 4, "kinetic_energy_and_motion": "B 91%; stretches B–O"}, {"frequency_cm-1": 1390, "symmetry": "E", "area_percent_of_strongest": 2, "kinetic_energy_and_motion": "B 61%, O 39%; stretches B–O"}, {"frequency_cm-1": 1477, "symmetry": "E", "area_percent_of_strongest": 8, "kinetic_energy_and_motion": "B 60%, O 40%; stretches B–O"}], "optical_modes_by_where_symmetry_allows_them": {"Raman": "7A1", "infrared": "7A2", "Raman and infrared": "14E"}, "mean_electronic_permittivity": 2.69}, "structure": {"cell": {"a": 4.346, "c": 8.398}, "sites": [["B", "6c", 0.1682, 0.3977, 0.8914], ["O", "3a", 0.8398, 0, "1/3"], ["O", "6c", 0.1431, 0.5454, 0.462]], "relaxed_in": "r²SCAN", "starting_structure": "a measured one from the Crystallography Open Database"}, "ground_state": {"method": "r²SCAN", "program": "dft", "energy_above_hull_meV_per_atom": 0, "magnetic_order": "none"}, "notes_on_the_results": {"notes": ["The line at 722 cm⁻¹ is 98% as strong as the strongest, so a small error could make them change places.", "For the three strongest lines, the sites with at least 15% of the kinetic energy are: O2 (45%) and O1 (41%) in the E line at 217 cm⁻¹; O2 (49%), O1 (32%) and B (19%) in the A1 line at 722 cm⁻¹; O1 (47%), O2 (27%) and B (26%) in the A1 line at 312 cm⁻¹. An element's sites are numbered in the structure's order.", "Polar modes are given at their transverse frequencies, with only the Raman area that is scattered within about 15 cm⁻¹ of those. Their longitudinal and oblique waves scatter at other frequencies, up to 1588 cm⁻¹, and are left out of the lines, the total and the shares.", "A separate calculation of its harmonic spectrum, by frozen waves, found no imaginary mode at its own wavevectors."]}, "run_times": {"this_property": ["r²SCAN DFPT Γ-point phonons, permittivity and Born charges with their ground state (15 atoms, 81 k-points, further k-points of its own for the field's response): 16 s on 16 vCPUs (AMD EPYC).", "r²SCAN DFPT Raman tensors and χ⁽²⁾ with their ground state (15 atoms, 32 k-points, further k-points of its own for the field's response): 12 s on 16 vCPUs (AMD EPYC).", "Together these used 7.5 vCPU-minutes."]}}